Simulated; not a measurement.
{"material": "amorphous SiO₂/largely crystalline HfO₂ with an oxide layer of 75% Tc and 25% Na", "family": "dipole layers between amorphous silica and largely crystalline hafnia", "design": {"dopant": "Na", "codopant": "Tc", "share": 75}, "added_cations_1e14_per_cm2": {"Na": 1.81, "Tc": 5.44}, "method": "Learned potentials made this structure. NEP89 quenched the two films, and PET-MAD relaxed them, and then, with every mass set to 25 u, melted the middle of the stack at 5000 K, held it at 3200 K for 4.5 ps, cooled it to 1400 K in 9 ps and then to 100 K, and relaxed it. r²SCAN at 500 eV (PAW, Γ point, dipole correction) then relaxed it for up to 12 steps, towards 0.12 eV/Å. Atoms tagged 0 stayed where the potentials put them, and those tagged 2 moved as one body. The undoped stacks' and crystalline oxides' values were calculated beforehand in the DFT code, with the same PAW files. A threshold shift is the vacuum step of a blank, which is the same stack with a layer of HfO₂, less this stack's. In trials with Tc alone, no chain of bonds joined the silica to the hafnia in 8 of 11 cells. The shift of such a cell is that of two separate faces with the oxide between them, and not of a bonded gate stack.", "check_against_measurements": "This method missed its check: for six elements, differences between mean shifts were 0.32 V off, where 0.25 was allowed and predicting no change gives 0.44. That supports a large change's direction, and not its size. The other quantities are unchecked. No measured shift was compared for Na. No measured shift was compared for Tc.", "limits": "There is no silicon channel, gate metal or fixed charge, and the layer was put at the interface by hand. The potentials have no explicit long-range electrostatics. PET-MAD's energies favour large dipoles more than r²SCAN's do, so it probably exaggerates differences between layers. The slab's free faces can set its gap. The melt's height is fixed by an assumed volume for each oxide, which the added thickness mostly repeats.", "note": "This is one small glass. Its step scatters from glass to glass by 0.6 to 1.2 V, depending on the layer, so only the mean of many is a prediction. A state's shares are as the DFT code divides it among the atoms, and another division would give other shares.", "zero_of_the_shifts": "The blank only adds HfO₂ to HfO₂, which should shift nothing, yet its vacuum step lies 0.26 ± 0.05 V from that of the stack with no layer, for an unknown cause. So the zero of these shifts is unsure by about that much, and those from the blank were mostly more negative than the measured ones.", "r2SCAN": {"vacuum_step_hafnia_less_silica_eV": -1.464, "slab_gap_eV": 1.303, "highest_filled_state_shares": {"Si": 0.05, "O": 0.93, "Hf": 0.0, "Tc": 0.0, "Na": 0.02}, "lowest_empty_state_shares": {"Si": 0.0, "O": 0.49, "Hf": 0.03, "Tc": 0.48, "Na": 0.0}, "threshold_shift_V": -0.009, "largest_force_left_eV_per_angstrom": 0.283, "dopants": {"Na": {"effective_coordination_number": 2.93, "oxygen_bond_angstrom": 2.302, "share_of_its_oxygens_on_Si": 0.17, "share_of_its_oxygens_on_Hf": 0.17}, "Tc": {"effective_coordination_number": 3.94, "oxygen_bond_angstrom": 1.732, "share_of_its_oxygens_on_Si": 0.04, "share_of_its_oxygens_on_Hf": 0.38}}, "Si_O_Si_bridges": 47, "oxygens_on_one_Si": 2, "O_O_bonds": 0}, "structure_from_the_learned_potentials": {"cell_angstrom": [10.5, 10.5, 31.0], "elements": "Si Si O O O O O Si O O Si O O O Si O O O Si O O Si Si O O O O Si O O O O Si O Si O Si O Si O O O O O Si O Si Si Si O O Si Si O O O O O O Si O O O O O Si O Si Si O Si O O O O Hf O Hf Hf Hf O O O O O O Hf Hf Hf O O O Hf Hf Hf O O O O O Hf O O O O Hf Hf O O Hf O Hf O O O Hf Hf O O O Hf Hf O O Hf O Hf Hf O Hf O Hf O O O O O O O O O O O O O Tc O O Tc O O O O O O Tc Na O O O O Na O O O O O Tc O O O Tc O Tc", "tags": "000111010100000011001001000110110001111011011111100000000101101100010110222122122112112112122112112122221111222212121212121111222122111111112222111111111111111111111111111111", "positions_angstrom": [[7.484, 8.54, 6.056], [7.099, 0.85, 6.045], [1.597, 6.34, 5.714], [2.793, 10.165, 12.152], [5.414, 4.163, 12.104], [5.448, 0.375, 11.765], [4.735, 9.194, 8.723], [1.877, 8.96, 11.5], [6.748, 2.186, 5.179], [0.348, 0.949, 10.894], [2.865, 2.581, 6.182], [6.34, 3.605, 7.289], [8.898, 7.745, 6.103], [1.711, 3.65, 5.745], [1.023, 4.974, 6.356], [5.766, 0.5, 6.945], [2.956, 4.954, 12.206], [8.407, 5.089, 12.3], [5.43, 6.338, 5.82], [4.28, 2.982, 5.541], [1.212, 3.748, 17.08], [6.027, 9.98, 8.195], [9.657, 0.68, 7.875], [9.885, 3.213, 11.173], [5.428, 6.012, 7.435], [2.886, 7.628, 7.671], [1.308, 4.886, 7.958], [3.986, 3.828, 12.875], [1.745, 6.195, 10.122], [9.919, 5.189, 6.164], [6.679, 0.242, 9.417], [0.432, 5.482, 12.277], [6.574, 5.019, 8.072], [10.076, 2.051, 8.67], [5.82, 3.424, 5.748], [1.738, 3.005, 9.969], [6.812, 0.774, 10.921], [7.068, 4.669, 14.889], [1.876, 6.034, 11.74], [6.456, 7.503, 5.39], [3.531, 1.088, 10.065], [9.812, 5.354, 9.9], [7.07, 8.876, 7.605], [2.137, 7.547, 12.309], [5.814, 3.692, 10.616], [6.57, 4.787, 9.672], [9.747, 4.794, 11.404], [3.848, 0.833, 11.661], [9.763, 10.257, 10.716], [3.097, 2.569, 7.781], [2.08, 8.963, 5.585], [1.762, 10.338, 6.416], [2.645, 7.499, 6.066], [8.332, 1.097, 7.065], [2.472, 10.2, 7.859], [7.482, 9.965, 5.245], [10.321, 6.966, 8.115], [2.458, 8.767, 10.012], [4.007, 6.961, 5.377], [0.598, 5.877, 9.04], [0.21, 9.09, 11.402], [2.395, 1.121, 5.661], [9.525, 10.076, 9.094], [4.413, 3.475, 9.808], [0.201, 0.15, 6.745], [9.241, 6.435, 6.993], [7.943, 5.784, 7.685], [0.268, 2.351, 10.125], [3.154, 8.936, 8.593], [8.288, 0.152, 11.383], [3.186, 2.528, 9.38], [5.884, 4.93, 5.092], [5.585, 4.093, 23.891], [5.587, 7.594, 23.884], [8.113, 0.6, 24.085], [0.398, 7.864, 21.78], [8.11, 7.598, 24.082], [4.329, 0.593, 25.468], [5.999, 0.7, 21.64], [9.578, 4.096, 25.48], [2.859, 7.59, 24.075], [7.453, 9.791, 18.233], [4.32, 1.898, 21.786], [0.338, 0.606, 23.887], [3.052, 5.212, 18.472], [1.578, 7.842, 19.994], [4.33, 4.091, 25.474], [8.265, 9.188, 20.595], [0.764, 3.886, 21.51], [5.618, 2.345, 25.848], [9.576, 7.59, 20.0], [0.334, 4.093, 23.897], [9.579, 7.596, 25.469], [3.15, 9.091, 19.063], [7.747, 4.157, 21.648], [3.179, 2.339, 25.903], [6.871, 2.435, 22.35], [9.404, 5.318, 21.07], [0.37, 9.348, 25.831], [4.256, 5.975, 21.845], [1.747, 9.344, 24.364], [0.336, 7.592, 23.887], [2.863, 0.596, 24.078], [3.18, 9.341, 25.889], [1.653, 2.226, 22.273], [2.753, 0.541, 21.718], [9.53, 1.634, 19.645], [6.779, 7.919, 20.272], [8.429, 5.851, 25.902], [9.582, 0.597, 25.472], [5.589, 0.604, 23.889], [1.743, 2.344, 24.377], [6.336, 9.639, 15.822], [5.618, 9.344, 25.836], [9.775, 9.35, 16.696], [6.995, 5.846, 24.374], [0.136, 8.438, 18.401], [8.11, 4.097, 24.094], [7.872, 0.737, 20.508], [3.18, 5.846, 25.9], [4.69, 3.943, 21.853], [6.997, 9.348, 24.372], [6.117, 4.017, 20.533], [9.421, 9.043, 22.127], [2.772, 6.09, 20.401], [4.422, 9.714, 21.539], [4.327, 7.591, 25.464], [1.742, 5.841, 24.376], [8.431, 9.347, 25.9], [5.428, 7.757, 21.628], [0.369, 5.848, 25.848], [6.994, 2.347, 24.379], [6.849, 7.578, 13.93], [1.422, 5.933, 22.118], [6.831, 9.423, 22.24], [9.568, 3.689, 14.495], [4.136, 7.564, 19.928], [5.58, 0.728, 19.464], [6.193, 1.521, 16.942], [9.174, 3.842, 18.88], [8.431, 2.346, 25.908], [5.618, 5.845, 25.84], [0.37, 2.343, 25.851], [2.859, 4.092, 24.091], [4.541, 9.64, 17.653], [9.319, 5.565, 19.199], [0.943, 5.036, 19.718], [6.932, 5.827, 22.323], [8.562, 4.991, 14.16], [2.909, 4.039, 20.841], [3.62, 2.251, 12.434], [10.129, 6.433, 17.855], [2.458, 0.235, 19.836], [0.981, 0.957, 16.062], [1.714, 9.323, 22.261], [2.067, 3.69, 18.519], [5.412, 3.456, 15.944], [7.712, 5.938, 18.993], [9.469, 2.841, 21.311], [3.994, 4.034, 14.428], [0.924, 2.586, 19.605], [2.964, 5.862, 15.14], [3.31, 2.57, 18.312], [4.448, 7.518, 15.345], [1.891, 8.72, 17.625], [9.192, 1.543, 17.566], [9.061, 0.814, 14.814], [5.999, 0.121, 17.882], [6.852, 7.026, 16.626], [10.014, 10.134, 19.442], [9.264, 6.338, 14.868], [9.868, 0.556, 16.253], [6.797, 2.398, 10.791], [6.114, 7.947, 15.414]]}, "structure_after_r2SCAN": {"cell_angstrom": [10.5, 10.5, 31.0], "elements": "Si Si O O O O O Si O O Si O O O Si O O O Si O O Si Si O O O O Si O O O O Si O Si O Si O Si O O O O O Si O Si Si Si O O Si Si O O O O O O Si O O O O O Si O Si Si O Si O O O O Hf O Hf Hf Hf O O O O O O Hf Hf Hf O O O Hf Hf Hf O O O O O Hf O O O O Hf Hf O O Hf O Hf O O O Hf Hf O O O Hf Hf O O Hf O Hf Hf O Hf O Hf O O O O O O O O O O O O O Tc O O Tc O O O O O O Tc Na O O O O Na O O O O O Tc O O O Tc O Tc", "tags": "000111010100000011001001000110110001111011011111100000000101101100010110222122122112112112122112112122221111222212121212121111222122111111112222111111111111111111111111111111", "positions_angstrom": [[7.484, 8.54, 6.056], [7.099, 0.85, 6.045], [1.597, 6.34, 5.714], [2.797, 10.158, 12.16], [5.411, 4.184, 12.102], [5.448, 0.363, 11.764], [4.735, 9.194, 8.723], [1.877, 8.956, 11.5], [6.748, 2.186, 5.179], [0.359, 0.924, 10.878], [2.865, 2.581, 6.182], [6.34, 3.605, 7.289], [8.898, 7.745, 6.103], [1.711, 3.65, 5.745], [1.023, 4.974, 6.356], [5.766, 0.5, 6.945], [2.946, 4.945, 12.173], [8.369, 5.048, 12.21], [5.43, 6.338, 5.82], [4.28, 2.982, 5.541], [1.298, 3.742, 16.331], [6.027, 9.98, 8.195], [9.657, 0.68, 7.875], [9.894, 3.178, 11.175], [5.428, 6.012, 7.435], [2.886, 7.628, 7.671], [1.308, 4.886, 7.958], [3.985, 3.845, 12.877], [1.726, 6.204, 10.119], [9.919, 5.189, 6.164], [6.67, 0.26, 9.41], [0.412, 5.458, 12.248], [6.574, 5.019, 8.072], [10.076, 2.051, 8.67], [5.82, 3.424, 5.748], [1.744, 2.996, 9.972], [6.809, 0.771, 10.919], [6.978, 5.014, 14.821], [1.862, 6.025, 11.729], [6.456, 7.503, 5.39], [3.53, 1.088, 10.077], [9.808, 5.31, 9.86], [7.07, 8.876, 7.605], [2.123, 7.536, 12.311], [5.814, 3.693, 10.619], [6.57, 4.783, 9.671], [9.748, 4.758, 11.359], [3.853, 0.836, 11.672], [9.762, 10.241, 10.704], [3.097, 2.569, 7.781], [2.08, 8.963, 5.585], [1.762, 10.338, 6.416], [2.645, 7.499, 6.066], [8.332, 1.097, 7.065], [2.472, 10.2, 7.859], [7.482, 9.965, 5.245], [10.321, 6.966, 8.115], [2.461, 8.765, 10.016], [4.007, 6.961, 5.377], [0.595, 5.871, 9.028], [0.208, 9.08, 11.408], [2.395, 1.121, 5.661], [9.528, 10.067, 9.084], [4.417, 3.469, 9.812], [0.201, 0.15, 6.745], [9.241, 6.435, 6.993], [7.943, 5.784, 7.685], [0.282, 2.331, 10.118], [3.154, 8.936, 8.593], [8.286, 0.135, 11.363], [3.192, 2.524, 9.38], [5.884, 4.93, 5.092], [5.658, 4.136, 23.073], [5.66, 7.637, 23.066], [8.185, 0.643, 23.267], [0.482, 7.904, 20.975], [8.182, 7.641, 23.264], [4.401, 0.636, 24.65], [6.08, 0.766, 20.843], [9.651, 4.139, 24.662], [2.931, 7.633, 23.257], [7.49, 10.014, 17.521], [4.39, 1.949, 21.002], [0.411, 0.649, 23.069], [3.137, 5.27, 17.647], [1.665, 7.881, 19.187], [4.403, 4.134, 24.656], [8.349, 9.237, 19.798], [0.858, 3.953, 20.732], [5.691, 2.388, 25.03], [9.67, 7.634, 19.198], [0.407, 4.137, 23.079], [9.651, 7.64, 24.651], [3.226, 9.159, 18.286], [7.82, 4.199, 20.74], [3.252, 2.382, 25.085], [6.917, 2.531, 21.52], [9.514, 5.409, 20.331], [0.443, 9.391, 25.013], [4.345, 6.019, 21.019], [1.82, 9.387, 23.546], [0.409, 7.635, 23.069], [2.935, 0.64, 23.26], [3.252, 9.384, 25.071], [1.738, 2.28, 21.458], [2.825, 0.596, 20.91], [9.636, 1.66, 18.901], [6.906, 7.916, 19.471], [8.502, 5.894, 25.084], [9.655, 0.64, 24.654], [5.662, 0.647, 23.071], [1.816, 2.387, 23.559], [6.359, 9.895, 15.151], [5.691, 9.388, 25.018], [9.851, 9.457, 15.906], [7.067, 5.889, 23.556], [0.219, 8.481, 17.572], [8.183, 4.14, 23.276], [7.975, 0.801, 19.756], [3.253, 5.889, 25.082], [4.789, 3.985, 21.037], [7.07, 9.391, 23.554], [6.162, 4.05, 19.648], [9.507, 9.089, 21.324], [2.868, 6.141, 19.572], [4.5, 9.776, 20.647], [4.4, 7.634, 24.646], [1.815, 5.884, 23.558], [8.504, 9.39, 25.082], [5.512, 7.794, 20.789], [0.442, 5.891, 25.03], [7.067, 2.39, 23.561], [6.948, 7.708, 13.444], [1.529, 5.984, 21.315], [6.892, 9.461, 21.412], [9.382, 3.744, 14.536], [4.237, 7.607, 19.097], [5.691, 0.974, 18.721], [6.316, 1.771, 16.213], [9.215, 3.886, 18.192], [8.504, 2.389, 25.09], [5.691, 5.888, 25.022], [0.443, 2.386, 25.033], [2.932, 4.136, 23.273], [4.571, 9.906, 16.951], [9.414, 5.632, 18.451], [1.02, 5.082, 18.911], [6.998, 5.821, 21.486], [8.491, 5.085, 14.059], [3.001, 4.087, 20.006], [3.64, 2.257, 12.447], [10.213, 6.468, 17.083], [2.465, 0.28, 19.043], [0.868, 1.075, 14.928], [1.8, 9.361, 21.445], [2.164, 3.706, 17.756], [5.332, 3.873, 16.106], [7.794, 5.977, 18.266], [9.575, 2.89, 20.55], [3.98, 4.112, 14.422], [1.042, 2.631, 18.834], [3.058, 6.047, 15.111], [3.44, 2.624, 17.521], [4.782, 7.502, 15.223], [1.984, 8.748, 16.826], [9.374, 1.63, 16.824], [8.775, 0.878, 14.154], [6.058, 0.367, 17.118], [7.391, 7.57, 16.178], [10.097, 10.166, 18.643], [9.323, 6.449, 14.548], [9.832, 0.655, 15.415], [6.793, 2.398, 10.812], [6.358, 8.147, 14.971]]}, "run_times": ["melt and quench of 2 cells with the learned potential PET-MAD, 64 runs (174 atoms): 2,402 to 5,936 s each on 4 vCPUs (AMD EPYC, Intel Xeon).", "r²SCAN relaxation, 128 runs (174 atoms): 200 to 1,229 s each on 16 vCPUs (AMD EPYC, Intel Xeon).", "HSE06 single point, 3 runs (174 atoms): 1,116 to 1,695 s each on 16 vCPUs (Intel Xeon)."]}